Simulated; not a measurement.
{"formula": "Cu3ScTe4", "space_group": "P-43m", "property": "plasma frequency and Fermi velocity", "method": {"name": "r²SCAN+rVV10", "program": "The DFT code and BoltzTraP2 26.3.1", "known_error": "In our tests on 28 metals, its plasma frequencies missed the measured ones by 13% in the median and were mostly too high, most of all in the magnets Fe and FeSn, at 1.7 and 2.6 times the measured."}, "notes": ["BoltzTraP2 interpolated the bands from 280 irreducible k-points. The sums over the Fermi surface are at 300 K, without spin–orbit coupling. The plasma frequency is Drude's, unscreened. All electrons are taken to have one mean free path λ, which isn't calculated. Correlations that make electrons heavier are left out."], "structure": {"cell": {"a": 5.87}, "sites": [["Cu", "3c", 0, 0.5, 0.5], ["Sc", "1b", 0.5, 0.5, 0.5], ["Te", "4e", 0.2292, 0.2292, 0.2292]], "relaxed_in": "r²SCAN+rVV10", "starting_structure": "a calculated one from the Alexandria database"}, "values": {"plasma_frequency_eV": 3.59, "rms_fermi_velocity_1e5_m_per_s": 3.77, "resistivity_times_mean_free_path_1e-16_ohm_m2": 15.6}, "ground_state": {"method": "r²SCAN+rVV10", "program": "dft", "energy_above_hull_meV_per_atom": 116, "magnetic_order": "none"}, "notes_on_the_results": {"notes": ["On their own k-mesh, these sums have 0.87 states per eV and atom at the Fermi level."]}, "run_times": {"this_property": ["r²SCAN+rVV10 single point with band energies, 2 runs (8 atoms, 256 k-points): 20 s (bands at 28 k-points) and 20 s (bands at 56 k-points) on 4 vCPUs (Intel Xeon).", "r²SCAN+rVV10 single point with band energies, 5 runs (8 atoms, 256 k-points): from 7 s (bands at 110 k-points) to 33 s (bands at 320 k-points) on 16 vCPUs, summing to 92 s.", "BoltzTraP2, band interpolation and Boltzmann transport, 4 runs (8 atoms): from 2 s (4 bands, 28 irreducible k-points) to 4 s (5 bands, 280 irreducible k-points) on 4 vCPUs (Intel Xeon), summing to 12 s.", "Together these used 28 vCPU-minutes."]}}